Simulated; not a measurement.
{"formula": "Pr5NiPb3", "space_group": "P6_3/mcm", "property": "Bader charges", "method": {"name": "r²SCAN, with Bader's analysis of the density", "program": "our DFT code", "known_error": "In our tests on ten compounds of lanthanides with 4f in the core, our DFT code's charge on the lanthanide was 0.03 to 0.08 e higher than VASP's, and no other element's differed by more."}, "notes": ["Sites are numbered by element in the order of the structure's list, and are given only where an element's atoms differ by 0.05 e or more.", "A Bader charge is not an oxidation state: in a salt it's usually smaller, and in an alloy it also counts how the atoms share the space.", "Our own script averages the atoms' charges, and gives any maximum of the density on a bond between two like atoms of a non-metal or metalloid to those atoms.", "Electrons between the atoms, as in an electride, count as an atom's unless the density has a maximum there.", "The values leave out spin–orbit coupling.", "The remaining notes are on the crystal's structure and ground state.", "Pr is calculated as trivalent, with its 4f electrons held in the core, so their moment and levels are left out. Its PAW file is pslibrary's, regenerated with an added f projector that was set by agreement with VASP.", "The ground state's values with spin–orbit coupling are our DFT code's without it, plus the changes that VASP finds in r²SCAN, since our DFT code can't add it with our PAW files that hold 4f electrons in the core."], "caution": "The crystal's structure or ground state is in some doubt; see the notes after the results.", "structure": {"cell": {"a": 9.509, "c": 7.065}, "sites": [["Pr", "4d", "1/3", "2/3", 0], ["Pr", "6g", 0.2393, 0, 0.25], ["Ni", "2b", 0, 0, 0], ["Pb", "6g", 0.6003, 0, 0.25]], "relaxed_in": "r²SCAN", "starting_structure": "a calculated one from the Materials Project"}, "values": {"mean_charges_e": {"Pr": 1.32, "Ni": -1.35, "Pb": -1.75}, "charges_of_unlike_sites_e": {"Pr1": 1.24, "Pr2": 1.37}, "mean_basin_volumes_Å3": {"Pr": 24.6, "Ni": 24.5, "Pb": 43.0}}, "ground_state": {"method": "r²SCAN", "program": "our DFT code", "energy_above_hull_meV_per_atom": 38, "magnetic_order_without_4f_moments": "ferromagnetic", "kind_of_order_is_decided_in_this_method": false}, "notes_on_the_results": {"notes": ["The remaining notes are on the crystal's structure and ground state.", "The magnetic order is undecided, since the lowest states are too close to rank with confidence. DFT often gives a metal weak moments, outside its 4f shells, that the real one lacks, so this one's may not be real. In the real crystal, ordered 4f spins can induce such weak moments, and set their order."]}, "run_times": {"this_property": ["Our DFT code, r²SCAN single point with Bader charges (18 atoms, 189 k-points, spin-polarised): 70 s on 16 vCPUs (AMD EPYC)."]}}